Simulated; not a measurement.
{"fragment": "Mo(OH)Cl4", "formula": "MoHOCl4", "face": "tetragonal MoSi₂(110)", "about": "Part of a network of reactions for the thermal atomic layer deposition of MoSi2 on itself. The slab was cut from the crystal at rev-vdW-DF2's lattice (a = 3.215, c = 7.867 Å), and is 6.8 Å thick, with its lowest 50% of atoms held and Mo and Si outermost. In rev-vdW-DF2 its surface energy is 8% above that of the lowest face that was tried, (112), at chemical potentials midway between those of the film's equilibria with its two neighbouring solids. In rev-vdW-DF2's tests of this slab with Cl, CO and an adatom, a finer k-mesh than the energies' moved an energy of adsorption by up to 0.005 eV (0.2%), a wider cell (where the site was the same) by 0.007 eV (0.3%), and more held layers by 0.04 eV (2.1%), where the percentages are of those energies' mean size. The film is taken to be this form of the crystal, though it may grow in another, or be amorphous.", "method": "Plane-wave PAW DFT. rev-vdW-DF2 made the structures and vibrations, from starts that learned potentials proposed, and r²SCAN+rVV10, optB88-vdW and RPBE are single points on those structures. optB88-vdW is close kin to rev-vdW-DF2, so their agreement shows little, and RPBE has no dispersion, so it binds large fragments too weakly. A star marks what is adsorbed. Each fragment is alone in its cell on a clean face, where a film that grows is crowded and rough. Energies are electronic, with no zero-point energy unless they say so. The slab is Mo28Si56, with its lowest 42 atoms held, in a cell of 1.25 nm² by 25 Å, with a dipole correction. Its k-mesh is 2×2 shifted for structures and 3×3 for energies, which are extrapolated from a Gaussian smearing of 0.2 eV. Each energy had a search for lower electronic states. rev-vdW-DF2's also tested for a magnet, and the other methods have spin only where it found one. Free molecules and solids were relaxed in rev-vdW-DF2 too, in cells and meshes of their own, and each method has one cutoff for them and the slab. Atoms count as bonded within 1.22 times the sum of their covalent radii plus 0.1 Å, and hollows of different stacking aren't told apart. Wavenumbers are with the slab held still, so by the reduced mass the stretch of a bond to one of its atoms is too low, by up to about half where that atom is much the lighter.", "search": "The learned potential PET-MAD relaxed 112 starts, which were made by docking it at random sites. It then tried 96 changes to the lowest. Another learned potential relaxed 144 more starts. DFT relaxed 4 of the proposed structures.", "known_errors": ["Against 9 binding energies of H, O and small molecules on Ru, Rh and Ir, derived from measurements, the mean absolute error was 0.33 eV (29% of the mean size) in rev-vdW-DF2, 0.49 (43%) in r²SCAN+rVV10, 0.33 (29%) in optB88-vdW and 0.29 (25%) in RPBE. In rev-vdW-DF2, all of them were too strong. RPBE's error is mostly that of NH₃ and two alkanes, which it binds too weakly or not at all. In rev-vdW-DF2, 7 differences between them of over 0.2 eV (0.61 on average) were 25% off, and 100% had the right sign. So rev-vdW-DF2 missed our pass mark (0.2 eV and 25%, with differences under 50% off and 85% right in sign). Trends between faces are barely tested. No measured case had a halogen, a precursor or a large ligand, or was on Mo or a compound.", "In all 26 whole reactions that were checked against tabulated enthalpies (of metal halides, carbonyls and RuO₄), all four methods put the way from the gaseous precursor to the film too far uphill, by a mean 1.6 to 1.9 eV a molecule (47% to 57% of the mean size). Their spread doesn't show this error, and how it's shared among the steps is unknown.", "A random 75 early fragments were searched again, about three times as hard and from another seed. In rev-vdW-DF2 that found a state over 0.1 eV lower (3% of a mean formation energy) in 6 of them, by at most 0.8 eV. The larger ones among them had had about 50 to 65 starts on PET-MAD, where later ones have 112."], "first_starts_that_became_something_else_on_PET-MAD": {"MoCl4* + OH*": 5, "Mo(OH)Cl3* + Cl*": 4}, "formation_energy_eV": {"reaction": "Mo(solid) + 4 HCl(g) + H2O(g) → Mo(OH)Cl4* + 2.5 H2(g)", "rev-vdW-DF2": -6.05, "r²SCAN+rVV10": -6.39, "optB88-vdW": -6.36, "RPBE": -3.9, "range": "2.49 eV, 44% of their mean size (0.34 eV without RPBE)", "signs": "agree"}, "in_rev-vdW-DF2": {"bonded": "Mo to 2 Mo and 2 Si; Cl to 1 Mo and 1 Si (×2); Cl to 1 Mo; O to 1 Mo", "bonds_to_the_slab_Å": {"Mo1–Si(s)": [2.52, 2.52], "Mo1–Mo(s)": [3.0, 3.11], "Cl2–Si(s)": [2.7], "Cl2–Mo(s)": [2.77], "Cl3–Si(s)": [2.69], "Cl3–Mo(s)": [2.77], "Cl5–Mo(s)": [2.47], "O6–Mo(s)": [2.09]}, "own_bonds_Å": {"Mo1–Cl2": 2.55, "Mo1–Cl3": 2.55, "Mo1–Cl4": 2.38, "Mo1–Cl5": 2.45, "Mo1–O6": 2.05, "O6–H7": 0.98}, "bader_charge_e": -1.35, "bader_charges_e": {"Mo1": 1.32, "Cl2": -0.53, "Cl3": -0.53, "Cl4": -0.54, "Cl5": -0.53, "O6": -1.13, "H7": 0.59}, "work_function_eV": {"clean": 4.45, "with_it": 5.58}, "d_band_centre_of_the_bonded_atoms_when_clean_eV": -0.11, "moment_of_the_cell_μB": 0.53, "largest_move_of_a_slab_atom_Å": 0.11, "wavenumbers_cm-1": "64 72 84 101 116 141 150 159 175 176 179 212 222 231 243 288 336 399 516 775 3610", "poses_and_their_eV_above_it_on_the_structures_mesh": [["Mo to 2 Mo and 2 Si; Cl to 1 Mo and 1 Si (×2); Cl to 1 Mo; O to 1 Mo", 0.0], ["Mo to 2 Mo and 2 Si; Cl to 1 Mo; Cl to 1 Mo and 1 Si (×2); O to 1 Mo", 0.13], ["Mo to 2 Mo and 2 Si; Cl to 1 Mo (×3); Cl to 1 Mo and 1 Si", 0.23], ["Mo to 2 Mo and 2 Si; Cl to 1 Mo and 1 Si (×2); Cl to 1 Mo (×2)", 0.36]], "structure_Å": "Mo1 0.00 0.00 2.08; Cl2 2.49 -0.48 2.36; Cl3 -2.49 0.46 2.35; Cl4 0.09 0.27 4.44; Cl5 -0.45 -2.38 2.46; O6 0.33 2.02 2.09; H7 0.83 2.40 2.84; Si(s) 1.30 -0.34 -0.06; Si(s) -1.33 0.17 -0.06; Mo(s) 0.42 2.13 0.00; Mo(s) -0.44 -2.27 -0.01; Mo(s) 3.80 -0.80 -0.06; Mo(s) -3.82 0.67 -0.06"}, "run_times": ["a search for a fragment's poses with the learned potential PET-MAD (91 atoms): 695 s on 16 vCPUs (AMD EPYC).", "relaxations with a learned potential, and not DFT (91 atoms): 24 s on one shared H100.", "rev-vdW-DF2 relaxation of a slab, 5 runs (84 to 91 atoms): 23 to 655 s each on 16 vCPUs (AMD EPYC, Intel Xeon).", "rev-vdW-DF2 single point on a slab, with a search for lower electronic states, 3 runs (84 to 91 atoms): 23 to 313 s each on 16 vCPUs (AMD EPYC).", "r²SCAN+rVV10 single point on a slab, with a search for lower electronic states, 2 runs (84 to 91 atoms): 89 to 221 s each on 16 vCPUs (AMD EPYC).", "optB88-vdW single point on a slab, with a search for lower electronic states, 2 runs (84 to 91 atoms): 34 to 542 s each on 16 vCPUs (AMD EPYC, Intel Xeon).", "RPBE single point on a slab, with a search for lower electronic states, 2 runs (84 to 91 atoms): 37 to 522 s each on 16 vCPUs (AMD EPYC, Intel Xeon).", "rev-vdW-DF2 force constants of an adsorbate by finite differences in the DFT code, 2 runs (91 atoms): 765 to 1,223 s each on 16 vCPUs (AMD EPYC, Intel Xeon)."]}